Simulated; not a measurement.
{"formula": "Fe2Co5Si", "space_group": "Pbam", "property": "magnetocrystalline anisotropy and orbital moments", "method": {"name": "r²SCAN with spin–orbit coupling, in the projected form, by second variation, summed by tetrahedra, without the spins' canting", "program": "dft", "known_error": "On 20 ferromagnetic metals in our tests, given their measured structures and orders, it had the measured easy direction for 16 and the anisotropy constant within a factor of two for 10, but another order can reverse its sign. r²SCAN has no unique form for spins that can tilt. On 60 random magnets with small cells, in the DFT code but with smearing, older PAW data and coarser k-meshes, the spin–orbit part in its multicollinear form, which we trust less, differed from the projected form's by a median of 21%, and had the other sign for 6."}, "notes": ["The anisotropy field is 2K/M, the magnetic hardness is √(K/μ₀M²), and the bound on the energy product is for a coercivity as large as that field.", "The anisotropy is for 0 K, and includes the dipolar energy. We haven't tested the orbital moments against measurements.", "An element's sites are numbered as they come in the structure.", "The remaining notes are on the crystal's structure and ground state.", "r²SCAN puts the magnetic metals Cr, Fe and Co too low in energy beside many of their compounds, so one that has been made can seem unstable, most of all where that element is among its competing phases.", "r²SCAN can give a metal moments that are too large, or that the real one lacks, and can choose the wrong order."], "structure": {"cell": {"a": 4.817, "b": 9.442, "c": 3.862}, "sites": [["Fe", "4g", 0.1679, 0.1293, 0], ["Co", "2b", 0, 0, 0.5], ["Co", "4g", 0.173, 0.3859, 0], ["Co", "4h", 0.1292, 0.7459, 0.5], ["Si", "2d", 0, 0.5, 0.5]], "relaxed_in": "r²SCAN", "starting_structure": "a calculated one from the Alexandria database"}, "values": {"anisotropy_constant_MJ_per_m3": 0.18, "anisotropy_energy_meV_per_magnetic_atom": 0.014, "easy_axis": "b", "hard_axis": "a", "direction_is_clear_of_the_k_point_error": true, "anisotropy_field_T": 0.26, "magnetic_hardness_parameter": 0.27, "bound_on_the_energy_product_kJ_per_m3": 306, "spin_magnetisation_T": 1.75, "orbital_moments_μB": {"spins along b": {"Fe": 0.049, "Co1": 0.05, "Co2": 0.052, "Co3": 0.073, "Si": -0.002}, "spins along c": {"Fe": 0.046, "Co1": 0.046, "Co2": 0.064, "Co3": 0.073, "Si": -0.002}}}, "ground_state": {"method": "r²SCAN", "program": "dft", "energy_above_hull_meV_per_atom": 91, "magnetic_order": "ferromagnetic"}, "notes_on_the_results": {"notes": ["Spin–orbit coupling is added to the collinear state by second variation. In r²SCAN the spin moments within atomic spheres are Fe 2.98, Co1 1.58, Co2 1.49, Co3 1.78, Si −0.08 μB. The magnetic atoms are taken to be those of Fe, Co1, Co2 and Co3.", "The easiest direction is b. Spins along c cost 0.0141 meV per magnetic atom more, and along a, the hardest, 0.0647. The barrier between the first two is K = 0.180 MJ/m³, to within about 0.019 from the k-points and how they are summed.", "In meV per magnetic atom, the energy along c less that along b is made of +0.0136 from spin–orbit coupling in second variation with smearing, +0.0003 from removing the smearing and +0.0001 from the dipolar fields between the atoms (without a sample's shape). Half the change in each element's spin–orbit energy is Fe +0.0033, Co +0.0112, Si −0.0005. That splits what two elements cause together equally between them, and would add up to the first part if second order were exact.", "Orbital moments are means over a site's atoms, projected on orthogonalised (Löwdin) atomic orbitals, in second variation, and positive where parallel to the atom's spin.", "The dipolar part is summed over the spin density of the run without spin–orbit coupling. It leaves out each atom's field on itself, taking an atom to be all the points that lie nearest to it.", "In its projected form, r²SCAN sees the spin density only along the direction that is being tested, so a tilt of the spins away from that direction has no exchange field. Symmetry lets the spins cant when they lie along some of these directions. The projected form leaves out the energy of that canting, which can exceed the whole anisotropy, and reverse its sign.", "The finest k-mesh has 1,728 points. The directions' energies are summed on it by tetrahedra, which have no smearing but converge more slowly with the k-mesh. The density, the spin and orbital moments and the elements' shares have a Gaussian smearing of 0.1 eV. The PAW data and the cutoff, of 561 eV, are the defaults of the DFT code."]}, "run_times": {"this_property": ["r²SCAN single point (16 atoms, 216 k-points, spin-polarised): 25 s on 8 vCPUs (Intel Xeon).", "NumPy and SciPy, dipolar sum over the spin density: 6 s on 8 vCPUs (Intel Xeon).", "r²SCAN single point with force-theorem magnetic anisotropy, continued from the converged state (16 atoms, 216 k-points, 1,728-point k-mesh for the non-self-consistent bands, spin-polarised): 4.0 min on 8 vCPUs (Intel Xeon).", "Together these used 36 vCPU-minutes."]}}